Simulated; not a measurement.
{"material": "amorphous SiO₂/largely crystalline HfO₂ with an oxide layer of 75% Pa and 25% B", "family": "dipole layers between amorphous silica and largely crystalline hafnia", "design": {"dopant": "B", "codopant": "Pa", "share": 75}, "added_cations_1e14_per_cm2": {"B": 1.81, "Pa": 5.44}, "method": "Learned potentials made this structure. NEP89 quenched the two films, and PET-MAD relaxed them, and then, with every mass set to 25 u, melted the middle of the stack at 5000 K, held it at 3200 K for 4.5 ps, cooled it to 1400 K in 9 ps and then to 100 K, and relaxed it. r²SCAN at 500 eV (PAW, Γ point, dipole correction) then relaxed it for up to 12 steps, towards 0.12 eV/Å. Atoms tagged 0 stayed where the potentials put them, and those tagged 2 moved as one body. The undoped stacks' and crystalline oxides' values were calculated beforehand in the DFT code, with the same PAW files. A threshold shift is the vacuum step of a blank, which is the same stack with a layer of HfO₂, less this stack's.", "check_against_measurements": "This method missed its check: for six elements, differences between mean shifts were 0.32 V off, where 0.25 was allowed and predicting no change gives 0.44. That supports a large change's direction, and not its size. The other quantities are unchecked. No measured shift was compared for B. No measured shift was compared for Pa.", "limits": "There is no silicon channel, gate metal or fixed charge, and the layer was put at the interface by hand. The potentials have no explicit long-range electrostatics. PET-MAD's energies favour large dipoles more than r²SCAN's do, so it probably exaggerates differences between layers. The slab's free faces can set its gap. The melt's height is fixed by an assumed volume for each oxide, which the added thickness mostly repeats.", "note": "This is one small glass. Its step scatters from glass to glass by 0.6 to 1.2 V, depending on the layer, so only the mean of many is a prediction. A state's shares are as the DFT code divides it among the atoms, and another division would give other shares.", "zero_of_the_shifts": "The blank only adds HfO₂ to HfO₂, which should shift nothing, yet its vacuum step lies 0.26 ± 0.05 V from that of the stack with no layer, for an unknown cause. So the zero of these shifts is unsure by about that much, and those from the blank were mostly more negative than the measured ones. This layer's mean shift is negative from the blank and positive from the stack with no layer, so the calculation doesn't show which way it moves a threshold.", "threshold_shift_of_all_cells_V": {"mean": -0.244, "standard_error": 0.064, "cells": 126, "mean_from_the_stack_with_no_layer": 0.022}, "r2SCAN": {"vacuum_step_hafnia_less_silica_eV": -1.64, "slab_gap_eV": 3.177, "highest_filled_state_shares": {"O": 0.94, "Si": 0.0, "Hf": 0.03, "Pa": 0.02, "B": 0.01}, "lowest_empty_state_shares": {"O": 0.13, "Si": 0.0, "Hf": 0.01, "Pa": 0.86, "B": 0.0}, "threshold_shift_V": 0.642, "largest_force_left_eV_per_angstrom": 0.187, "dopants": {"B": {"effective_coordination_number": 2.97, "oxygen_bond_angstrom": 1.377, "share_of_its_oxygens_on_Si": 0.5, "share_of_its_oxygens_on_Hf": 0.5}, "Pa": {"effective_coordination_number": 5.99, "oxygen_bond_angstrom": 2.207, "share_of_its_oxygens_on_Si": 0.31, "share_of_its_oxygens_on_Hf": 0.59}}, "Si_O_Si_bridges": 41, "oxygens_on_one_Si": 14, "O_O_bonds": 0}, "structure_from_the_learned_potentials": {"cell_angstrom": [10.5, 10.5, 30.0], "elements": "O O Si Si Si Si O Si O O O Si O O O O O O O O Si Si Si Si O O O O O O O Si O O O O O O Si O Si O O O Si Si Si Si O O Si Si Si O O O Si O O O O O O Si Si Si O O O O O O Hf O O O Hf O Hf O O Hf Hf O Hf O O O O Hf O Hf Hf O O O O O O O O O O O O O O O O Hf O O Hf Hf O Hf O O O O Hf Hf Hf O Hf Hf Hf Hf O O O O O O Hf O O O O Hf Hf O O Hf O O O O O O Pa O Pa O O O Pa O Pa O O Pa Pa B B O O O O O", "tags": "01000011111001110101001001000010001001101101101111101111101100010011000011211122222122212221112211222121211111121222211212121221121122211211212111111111111111111111111111", "positions_angstrom": [[1.488, 1.186, 7.177], [3.76, 1.5, 10.257], [5.208, 3.607, 6.521], [2.001, 6.512, 8.742], [0.108, 1.765, 7.872], [2.524, 10.424, 6.951], [8.631, 2.548, 11.039], [4.889, 2.829, 14.262], [1.956, 8.916, 16.399], [2.377, 3.278, 11.808], [6.139, 2.238, 15.146], [10.142, 4.735, 8.171], [2.964, 9.984, 8.47], [8.773, 7.741, 10.696], [4.346, 9.586, 10.52], [3.614, 2.148, 15.092], [0.076, 7.246, 5.378], [9.822, 7.175, 13.101], [6.92, 10.474, 6.39], [5.387, 9.253, 13.1], [5.449, 0.636, 6.724], [6.545, 5.991, 6.663], [1.468, 7.448, 15.817], [3.738, 6.014, 6.386], [5.057, 3.62, 8.138], [6.698, 4.005, 10.217], [7.717, 6.801, 5.907], [5.443, 2.107, 6.044], [2.614, 6.814, 5.554], [1.752, 9.341, 6.019], [2.499, 6.909, 10.236], [5.653, 4.68, 9.201], [9.348, 0.839, 7.362], [1.266, 7.563, 7.746], [6.781, 9.307, 10.912], [9.539, 5.99, 7.351], [3.376, 6.123, 7.971], [4.931, 7.329, 11.413], [8.252, 4.056, 10.613], [9.103, 8.836, 6.492], [5.365, 8.885, 11.537], [0.148, 1.698, 9.483], [10.342, 3.314, 7.391], [0.461, 9.653, 13.354], [2.107, 4.55, 12.798], [9.23, 7.217, 6.307], [3.379, 1.974, 11.785], [1.081, 0.61, 13.112], [4.451, 5.144, 10.144], [9.092, 4.438, 9.316], [9.748, 1.4, 10.814], [4.172, 0.146, 9.349], [3.779, 6.268, 11.075], [1.474, 7.057, 14.192], [7.283, 7.101, 12.898], [8.564, 5.212, 11.695], [8.605, 6.794, 12.045], [7.96, 9.428, 8.587], [0.166, 1.472, 12.109], [9.139, 10.408, 10.695], [6.523, 4.466, 6.095], [3.907, 4.44, 5.958], [3.986, 0.092, 6.204], [8.193, 9.2, 10.189], [1.427, 7.761, 6.129], [8.323, 10.082, 7.16], [8.584, 0.723, 14.743], [3.324, 5.59, 12.466], [5.176, 6.732, 6.196], [1.083, 5.178, 8.782], [6.45, 5.825, 8.314], [5.37, 0.556, 8.343], [7.627, 1.912, 20.541], [2.598, 0.757, 12.558], [7.538, 4.256, 22.8], [6.924, 6.015, 18.746], [5.836, 9.726, 19.157], [6.674, 6.297, 16.385], [7.539, 8.037, 24.179], [0.543, 6.79, 22.598], [4.038, 4.262, 22.81], [5.789, 5.373, 23.083], [4.036, 8.04, 24.185], [0.621, 3.147, 18.792], [5.789, 0.129, 23.092], [0.538, 4.261, 22.809], [9.288, 1.491, 24.572], [4.543, 7.297, 15.147], [2.287, 1.496, 24.579], [4.038, 2.792, 24.203], [5.788, 1.493, 24.57], [2.285, 4.372, 19.278], [7.484, 7.129, 20.434], [2.314, 0.433, 20.954], [2.288, 9.188, 24.616], [2.288, 3.941, 24.622], [5.823, 2.891, 20.832], [9.232, 10.257, 17.09], [9.285, 3.936, 24.621], [0.541, 9.515, 22.8], [4.031, 1.543, 22.616], [7.642, 0.675, 18.96], [2.287, 6.746, 24.563], [9.396, 2.934, 20.679], [7.537, 1.538, 22.614], [5.898, 0.36, 17.151], [8.72, 5.349, 17.432], [2.291, 8.169, 20.399], [9.138, 5.64, 20.716], [5.763, 4.321, 19.375], [9.292, 0.391, 20.945], [4.026, 6.791, 22.599], [6.227, 7.93, 14.307], [0.54, 8.038, 24.184], [5.79, 9.184, 24.611], [2.288, 0.134, 23.097], [7.538, 9.511, 22.793], [5.731, 8.212, 20.651], [9.278, 8.179, 20.681], [4.036, 9.515, 22.8], [9.264, 9.704, 19.208], [0.538, 2.791, 24.204], [3.991, 1.703, 20.613], [9.289, 6.741, 24.551], [0.598, 1.766, 20.493], [9.288, 5.372, 23.083], [2.288, 5.378, 23.088], [4.027, 7.085, 20.4], [5.784, 0.359, 20.891], [5.791, 3.938, 24.622], [4.695, 2.403, 12.694], [0.522, 0.411, 18.994], [5.786, 6.744, 24.55], [0.54, 1.543, 22.617], [7.538, 2.789, 24.2], [2.349, 5.671, 20.942], [4.056, 3.072, 19.111], [9.287, 9.182, 24.609], [7.529, 8.598, 18.906], [0.525, 7.082, 20.411], [9.29, 0.128, 23.092], [4.787, 4.417, 14.579], [7.536, 6.785, 22.596], [9.454, 4.374, 19.078], [7.566, 3.358, 18.988], [2.346, 6.326, 16.56], [5.785, 5.663, 20.96], [7.608, 8.834, 15.282], [4.177, 8.464, 18.636], [1.812, 4.039, 14.324], [4.366, 1.943, 17.108], [2.734, 3.825, 17.122], [4.448, 5.665, 16.329], [4.037, 5.651, 18.917], [4.069, 0.497, 18.95], [9.543, 2.681, 16.511], [9.63, 9.362, 15.09], [0.651, 5.643, 19.02], [2.206, 9.574, 18.513], [2.255, 2.97, 20.769], [0.802, 5.488, 12.485], [1.267, 2.76, 15.971], [7.866, 1.458, 16.515], [7.494, 5.908, 17.414], [0.565, 6.587, 13.275], [5.496, 3.898, 17.284], [0.878, 1.255, 14.615], [10.338, 7.601, 16.006], [2.341, 1.148, 17.123], [0.377, 8.39, 18.749]]}, "structure_after_r2SCAN": {"cell_angstrom": [10.5, 10.5, 30.0], "elements": "O O Si Si Si Si O Si O O O Si O O O O O O O O Si Si Si Si O O O O O O O Si O O O O O O Si O Si O O O Si Si Si Si O O Si Si Si O O O Si O O O O O O Si Si Si O O O O O O Hf O O O Hf O Hf O O Hf Hf O Hf O O O O Hf O Hf Hf O O O O O O O O O O O O O O O O Hf O O Hf Hf O Hf O O O O Hf Hf Hf O Hf Hf Hf Hf O O O O O O Hf O O O O Hf Hf O O Hf O O O O O O Pa O Pa O O O Pa O Pa O O Pa Pa B B O O O O O", "tags": "01000011111001110101001001000010001001101101101111101111101100010011000011211122222122212221112211222121211111121222211212121221121122211211212111111111111111111111111111", "positions_angstrom": [[1.488, 1.186, 7.177], [3.69, 1.556, 10.044], [5.208, 3.607, 6.521], [2.001, 6.512, 8.742], [0.108, 1.765, 7.872], [2.524, 10.424, 6.951], [8.681, 2.574, 11.099], [5.115, 2.676, 13.866], [2.053, 8.79, 16.111], [2.436, 3.248, 11.669], [6.431, 2.081, 14.642], [10.142, 4.735, 8.171], [2.964, 9.984, 8.47], [8.762, 7.743, 10.609], [4.362, 9.669, 10.586], [3.889, 1.951, 14.703], [0.076, 7.246, 5.378], [9.929, 7.153, 12.901], [6.92, 10.474, 6.39], [5.406, 9.27, 13.147], [5.449, 0.636, 6.724], [6.545, 5.991, 6.663], [1.527, 7.329, 15.597], [3.738, 6.014, 6.386], [5.057, 3.62, 8.138], [6.705, 3.947, 10.175], [7.717, 6.801, 5.907], [5.443, 2.107, 6.044], [2.614, 6.814, 5.554], [1.752, 9.341, 6.019], [2.508, 6.922, 10.234], [5.653, 4.68, 9.201], [9.348, 0.839, 7.362], [1.266, 7.563, 7.746], [6.788, 9.304, 10.941], [9.539, 5.99, 7.351], [3.376, 6.123, 7.971], [4.923, 7.361, 11.458], [8.243, 4.047, 10.608], [9.103, 8.836, 6.492], [5.368, 8.918, 11.584], [0.135, 1.706, 9.478], [10.342, 3.314, 7.391], [0.701, 9.533, 13.107], [2.12, 4.464, 12.688], [9.23, 7.217, 6.307], [3.429, 1.961, 11.583], [1.24, 0.54, 12.963], [4.487, 5.182, 10.159], [9.119, 4.458, 9.349], [9.767, 1.403, 10.818], [4.172, 0.146, 9.349], [3.786, 6.292, 11.078], [1.543, 6.969, 13.971], [7.459, 7.329, 12.969], [8.427, 5.243, 11.696], [8.605, 6.82, 11.952], [7.96, 9.428, 8.587], [0.264, 1.443, 12.057], [9.125, 10.423, 10.706], [6.523, 4.466, 6.095], [3.907, 4.44, 5.958], [3.986, 0.092, 6.204], [8.177, 9.227, 10.175], [1.427, 7.761, 6.129], [8.323, 10.082, 7.16], [8.929, 0.427, 14.159], [3.305, 5.554, 12.431], [5.176, 6.732, 6.196], [1.083, 5.178, 8.782], [6.45, 5.825, 8.314], [5.37, 0.556, 8.343], [7.726, 1.909, 20.041], [2.726, 0.72, 12.369], [7.638, 4.266, 22.314], [6.999, 6.045, 18.275], [5.923, 9.719, 18.714], [6.74, 6.385, 15.934], [7.638, 8.047, 23.692], [0.643, 6.8, 22.111], [4.138, 4.272, 22.323], [5.889, 5.382, 22.597], [4.136, 8.05, 23.698], [0.701, 3.199, 18.135], [5.888, 0.138, 22.605], [0.638, 4.271, 22.323], [9.388, 1.501, 24.085], [4.478, 7.188, 14.892], [2.387, 1.506, 24.093], [4.138, 2.802, 23.716], [5.888, 1.503, 24.083], [2.384, 4.421, 18.748], [7.577, 7.148, 19.971], [2.405, 0.432, 20.444], [2.388, 9.198, 24.129], [2.388, 3.95, 24.136], [5.917, 2.892, 20.379], [9.466, 10.152, 16.586], [9.384, 3.946, 24.134], [0.641, 9.525, 22.313], [4.13, 1.553, 22.13], [7.775, 0.69, 18.413], [2.387, 6.756, 24.076], [9.533, 2.95, 20.155], [7.637, 1.548, 22.128], [5.912, 0.277, 16.725], [8.776, 5.374, 16.947], [2.39, 8.177, 19.957], [9.215, 5.661, 20.242], [5.864, 4.325, 18.921], [9.367, 0.411, 20.467], [4.126, 6.801, 22.112], [6.277, 7.968, 14.388], [0.64, 8.048, 23.698], [5.89, 9.194, 24.124], [2.388, 0.144, 22.61], [7.638, 9.521, 22.306], [5.84, 8.224, 20.216], [9.358, 8.202, 20.233], [4.136, 9.525, 22.313], [9.363, 9.702, 18.739], [0.638, 2.801, 23.717], [4.092, 1.745, 20.15], [9.389, 6.751, 24.065], [0.677, 1.772, 20.024], [9.388, 5.382, 22.597], [2.388, 5.388, 22.602], [4.14, 7.086, 19.918], [5.928, 0.385, 20.413], [5.891, 3.948, 24.135], [4.861, 2.308, 12.31], [0.581, 0.448, 18.528], [5.886, 6.754, 24.063], [0.64, 1.553, 22.13], [7.638, 2.799, 23.713], [2.495, 5.671, 20.435], [4.16, 3.106, 18.679], [9.387, 9.191, 24.123], [7.624, 8.611, 18.442], [0.608, 7.107, 19.967], [9.39, 0.138, 22.606], [4.967, 4.256, 14.2], [7.636, 6.794, 22.109], [9.514, 4.411, 18.603], [7.66, 3.428, 18.606], [2.322, 6.163, 16.349], [5.858, 5.677, 20.478], [7.55, 9.15, 15.26], [4.266, 8.496, 18.252], [1.807, 3.918, 14.181], [4.417, 1.908, 16.711], [2.917, 3.705, 16.648], [4.404, 5.469, 15.896], [4.146, 5.66, 18.38], [4.198, 0.521, 18.532], [9.501, 2.5, 16.048], [9.732, 9.093, 14.622], [0.716, 5.652, 18.606], [2.309, 9.614, 18.16], [2.295, 2.991, 20.212], [0.792, 5.362, 12.32], [1.094, 2.648, 15.834], [7.889, 0.996, 15.896], [7.56, 5.954, 16.958], [0.63, 6.491, 13.068], [5.611, 3.844, 16.83], [1.101, 1.105, 14.485], [10.387, 7.482, 15.755], [2.437, 1.1, 16.82], [0.49, 8.428, 18.359]]}, "run_times": ["melt and quench of 2 cells with the learned potential PET-MAD, 64 runs (170 atoms): 2,174 to 5,826 s each on 4 vCPUs (AMD EPYC, Intel Xeon).", "r²SCAN relaxation, 128 runs (170 atoms): 224 to 2,794 s each on 16 vCPUs (AMD EPYC, Intel Xeon).", "HSE06 single point, 4 runs (170 atoms): 547 to 1,471 s each on 16 vCPUs (AMD EPYC, Intel Xeon)."]}